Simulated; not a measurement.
{"formula": "K2InPuO6", "space_group": "Fm-3m", "property": "relaxed structure and formation energy", "method": {"name": "r²SCAN+U (U = 1 eV on Pu)", "program": "dft", "known_error": "On 18 oxides and halides of Np and Pu in our tests, each left out of the fit of its elements' energies, it missed measured formation enthalpies by 0.04 eV per atom on average, but, partly against estimated enthalpies, it put some halides 0.05 to 0.27 too low."}, "notes": ["A learned potential took the relaxation's first steps, and DFT finished it. No distortion of lower symmetry was looked for, except any that an order of spins or orbitals brings, so the crystal may be unstable against one.", "The values with spin–orbit coupling rest on a further run, with no atom moved and the spins started along c. All the others leave it out.", "The hull is built from a list of measured and predicted phases of these elements, in the same method. Most of those were relaxed by a learned potential and then loosely by DFT, which in a few left the potential's cell as it was.", "The energies of the metals with a U, and of O₂, F₂ and Cl₂, each have a shift that is fitted to measured formation enthalpies.", "The density takes Pu's mass number as 244.", "The formation energy is relative to bcc K, tetragonal In, Pu's fitted energy and O₂'s fitted energy.", "Our list of phases has no other structure of this formula, so none was compared.", "The moments on plutonium are the spins alone, without the orbital moment, which opposes the spin and is usually as large or larger. The real moments on plutonium, and their order, may be quite different, or they may vanish.", "Plutonium has no stable isotope, so this crystal is radioactive.", "Its gap is called direct or indirect in the zone of the magnetic cell, which is twice as large as the crystal's primitive cell and folds its bands.", "The formation energy isn't corrected for spin–orbit coupling.", "In our tests on NpO₂ and PuO₂, the gap in r²SCAN+U was 0.9 to 1.4 eV too narrow (against the measured gaps in McCleskey et al., J. Appl. Phys. 113, 013515, 2013).", "With spin–orbit coupling a gap in r²SCAN+U is usually too narrow, so it needn't be nearer the real one than the gap without.", "r²SCAN+U can choose the wrong magnetic order, or give one to a crystal that really has none."], "caution": "Some of these results are doubtful; see the notes after them.", "values": {"formation_energy_eV_per_atom": -2.178, "energy_above_hull_meV_per_atom": 34, "band_gap_eV": 1.84, "gap_is_direct": true, "least_direct_gap_eV": 1.84, "density_g_per_cm3": 6.16, "volume_Å3_per_atom": 14.38, "magnetic_order": "antiferromagnetic", "kind_of_order_is_decided_in_this_method": true, "net_moment_μB_per_formula_unit": 0.0, "band_gap_with_spin_orbit_eV": 1.49, "dimensions_of_bonding": 3, "is_polar": false, "nearest_neighbours_Å": {"Pu–O": 2.0, "In–O": 2.16, "K–O": 2.94}, "neighbours": {"K": "12 O at 2.94 Å [KO₁₂ cuboctahedron]", "In": "6 O at 2.16 Å [InO₆ octahedron]", "Pu": "6 O at 2.00 Å [PuO₆ octahedron]", "O": "1 Pu at 2.00 Å, 1 In at 2.16 Å and 4 K at 2.94 Å"}, "shortest_distances_of_other_pairs_Å": {"K–In": 3.6, "K–Pu": 3.6}, "lowest_mixture_of_other_formulas": [{"formula": "K2PuO4", "space_group": "I4/mmm", "share_of_atoms": 0.467, "formation_energy_eV_per_atom": -2.456, "structure_is_from": "the Materials Project"}, {"formula": "In2O3", "space_group": "Ia-3", "share_of_atoms": 0.25, "formation_energy_eV_per_atom": -1.94, "structure_is_from": "the Materials Project"}, {"formula": "K2Pu2O7", "space_group": "P-1", "share_of_atoms": 0.183, "formation_energy_eV_per_atom": -2.598, "structure_is_by_analogy": true}, {"formula": "KO2", "space_group": "Immm", "share_of_atoms": 0.1, "formation_energy_eV_per_atom": -1.043, "structure_is_by_analogy": true}], "energy_above_that_mixture_meV_per_atom": 34}, "structure": {"cell": {"a": 8.316}, "sites": [["K", "8c", 0.25, 0.25, 0.25], ["In", "4a", 0, 0, 0], ["Pu", "4b", 0.5, 0.5, 0.5], ["O", "24e", 0.2594, 0, 0]], "relaxed_in": "r²SCAN+U (U = 1 eV on Pu)", "before_relaxation": {"source": "a calculated one from the Alexandria database", "space_group": "Fm-3m", "cell": {"a": 8.43}, "sites": [["K", "8c", 0.25, 0.25, 0.25], ["In", "4a", 0, 0, 0], ["Pu", "4b", 0.5, 0.5, 0.5], ["O", "24e", 0.2602, 0, 0]]}}, "notes_on_the_results": {"notes": ["Through its 6 O, In shares corners with 6 Pu. Through its 6 O, Pu shares corners with 6 In. That count leaves out K.", "Occupations of the f shells' natural orbitals, out of 1 for each spin, with U = 1 eV on Pu: Pu, majority 0.99, 0.48 × 3, 0.25 × 3 and minority 0.34 × 2, 0.33, 0.22 × 3, 0.00. These 5f orbitals are found without spin–orbit coupling, which would mix them, so the real states are combinations of them.", "The electrons with a U may settle in several states, and this is the lowest that a search found in this cell."]}, "run_times": {"relaxation_and_ground_state": ["The learned potential PET-OMat, first guess at the structure, which DFT may not use (10 atoms): 12 s on 4 vCPUs (Intel Xeon).", "r²SCAN+U single point, 11 runs: from 5 s (10 atoms, 4×4×4 k-mesh, light settings) to 24 s (10 atoms, 7×7×7 k-mesh, spin-polarised) on 4 vCPUs (Intel Xeon), summing to 2.9 min.", "r²SCAN+U single point (20 atoms, 216 k-points, spin-polarised): 40 s on 16 vCPUs (Intel Xeon).", "r²SCAN+U search for the lowest filling of the orbitals, 2 runs (spin-polarised, light settings): 13 s (20 atoms, 8 k-points) and 40 s (10 atoms, 16 k-points) on 4 vCPUs (Intel Xeon).", "r²SCAN+U relaxation (10 atoms, 4×4×4 k-mesh, spin-polarised, 4 steps): 36 s on 4 vCPUs (Intel Xeon).", "r²SCAN+U single point with band energies, 2 runs (20 atoms, 216 k-points, spin-polarised): 23 s (bands at 65 k-points) and 34 s (bands at 27 k-points) on 16 vCPUs.", "r²SCAN+U single point with band energies (20 atoms, 36 k-points, bands at 9 k-points, spin-polarised): 45 s on 4 vCPUs (Intel Xeon).", "r²SCAN+U+SOC single point with band energies, 2 runs (20 atoms, 36 k-points): 66 s (bands at 9 k-points) and 6.7 min (with a search for the band edges over many further k-points) on 16 vCPUs (Intel Xeon).", "Together these used 2.9 vCPU-hours."]}}